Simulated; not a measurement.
{"formula": "GdB6", "space_group": "Pm-3m", "property": "the elastic constants, and the bulk, shear and Young's moduli, in HSE06", "method": {"name": "small strains in HSE06, starting from the crystal as relaxed in HSE06", "program": "dft", "run_in": "HSE06", "in_general": "The crystal is relaxed in HSE06, with D3 dispersion if its ground state is in HSE06+D3 or has layers, chains or molecules, and strained slightly along each independent direction, in its magnetic order. Each cell's atoms are relaxed on a coarse k-mesh, and r²SCAN's change of stress on a fine one corrects for that, except in magnetic, correlated or nearly gapless insulators. The moduli are Hill's means at 0 K. The DFT code relaxes the crystal and each strained cell's atoms, and gives the stresses. Our own scripts combine them and fit the constants."}, "caution": "Some of these results are doubtful; see the notes after them.", "structure": {"cell": {"a": 4.094}, "sites": [["Gd", "1a", 0, 0, 0], ["B", "6f", 0.1996, 0.5, 0.5]], "relaxed_in": "HSE06", "starting_structure": "a measured one from the Crystallography Open Database"}, "values": {"bulk_modulus_in_HSE06_in_GPa": 182, "shear_modulus_in_HSE06_in_GPa": 102, "Young's_modulus_in_HSE06_in_GPa": 257}, "notes_on_the_results": {"notes": ["The DFT code strained the relaxed crystal in HSE06. Its largest moment is 7.06 μB. Its stresses are corrected for a coarse k-mesh by runs of r²SCAN. r²SCAN has next to no gap there, so that correction is rough.", "Elastic constants in GPa (atoms relaxed under strains of about 2%, averaged over magnetic domains): C₁₁ = 490, C₁₂ = 27.4, C₄₄ = 54.3.", "A polycrystal, by Hill's mean: bulk modulus 182 GPa, shear modulus 102 GPa, Young's modulus 257 GPa, Poisson's ratio 0.26. The crystal is so anisotropic that the mean is only a rough guide, since Reuss's and Voigt's bounds put the shear modulus between 78.3 and 125 GPa.", "With 175 k-points on the coarse mesh in place of 108, the bulk and shear moduli are 182 and 100 GPa, and single strains' stiffnesses move by up to 5%.", "Held at the hybrid's lattice and not its own, and with its atoms relaxed, r²SCAN gives a bulk modulus of 182 GPa and a shear modulus of 104 GPa."], "on_the_method": {"caveats": ["The DFT code strained the relaxed crystal in HSE06. Its largest moment is 7.06 μB. Its stresses are corrected for a coarse k-mesh by runs of r²SCAN.", "r²SCAN has next to no gap there, so that correction is rough.", "With 175 k-points on the coarse mesh in place of 108, the bulk and shear moduli are 182 and 100 GPa, and single strains' stiffnesses move by up to 5%."]}}, "run_times": {"this_calculation": ["r²SCAN relaxation in a fixed cell for the elastic constants, 5 runs (14 atoms, 1,400 k-points, spin-polarised): from 59 s (3 steps) to 4.3 min (6 steps) on 16 vCPUs, summing to 16 min.", "HSE06 relaxation in a fixed cell for the elastic constants, 5 runs (14 atoms, 108 k-points, spin-polarised): from 2.1 min to 6.7 min (both of those: 4 steps) on 16 vCPUs, summing to 22 min.", "r²SCAN single point for the elastic constants, 7 runs (14 atoms, spin-polarised): from 21 s to 32 s (both of those: 108 k-points) on 4 vCPUs, summing to 3.4 min.", "r²SCAN single point for the elastic constants, 7 runs (14 atoms, spin-polarised): from 15 s (175 k-points) to 89 s (1,400 k-points) on 16 vCPUs, summing to 5.0 min.", "HSE06 single point for the elastic constants, 4 runs (14 atoms, 175 k-points, spin-polarised): 84 s to 7.2 min each on 16 vCPUs, summing to 15 min.", "Together these used 15 vCPU-hours."]}}